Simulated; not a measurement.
{"formula": "TaNiRuZn", "space_group": "I-4m2", "property": "orbital make-up of the electronic states", "method": {"name": "r²SCAN, with Löwdin's projections of the states", "program": "our DFT code", "known_error": "In our tests on 61 crystals, our DFT code and VASP agreed within 0.05 eV on a centre and 1 point on a share nine times in ten, but another choice of orbitals often changes a share by 10 to 60% of itself, and typically moves a centre by 0.1 eV, or by 0.3 for an early metal's d and 0.7 for a metal's p."}, "notes": ["Our DFT code projects the states on free atoms' orbitals, made orthogonal by Löwdin's method, and our own script averages over energy, so counts and shares are approximate.", "A shell's centre is the mean energy of the middle 80% of its filled states, over all its element's atoms, and its marks are the means around their 10% and 90% points. Its count includes its share of the bonds, so a formally empty shell has one too.", "In our tests against measurement (in arXiv:1505.05245 and arXiv:2007.11150), r²SCAN put the d states of Zn and Cd 1.6 to 3.2 eV too high.", "Energies are from the Fermi level, and states are counted down to −12 eV, or −17 for Ta 5d and Zn 3d. A shell may have gaps between its marks, so its centre is a mean and needn't be a level. Weight in a distant band can pull a mark far out, and the centre too.", "Densities of states are of both spins, and are converged to about 5%, except beside narrow peaks and in dips. Those at the Fermi level are averaged over about 0.1 eV, so beside a steep edge they take in its tail.", "The rest of the states lies in shells that aren't named, such as most elements' outer s, or in no orbital, as between the atoms. Most metals' empty p shells aren't projected on, so their neighbours' counts and shares take in part of that weight.", "These states are calculated without spin–orbit coupling, which would split Ta 5d."], "values": {"filled_shells": {"Ta 5d": {"electrons_per_atom": 4.1, "centre_eV": -3.08, "lower_mark_eV": -5.9, "upper_mark_eV": -0.9}, "Ni 3d": {"electrons_per_atom": 8.8, "centre_eV": -2.35, "lower_mark_eV": -3.7, "upper_mark_eV": -1.2}, "Ru 4d": {"electrons_per_atom": 7.6, "centre_eV": -2.68, "lower_mark_eV": -5.1, "upper_mark_eV": -1.1}, "Zn 3d": {"electrons_per_atom": 9.9, "centre_eV": -7.42, "lower_mark_eV": -7.6, "upper_mark_eV": -6.8}}, "states_at_the_fermi_level_per_eV_per_atom": 0.32, "mean_states_per_eV_per_atom_in_ranges_from_the_fermi_level": {"−1.5 to 0 eV": 0.79, "−0.3 to 0 eV": 0.33, "0 to 0.3 eV": 0.35, "0 to 1.5 eV": 0.52}, "shares_at_the_fermi_level_percent": {"Ta 5d": 34, "Ru 4d": 22, "Ni 3d": 21, "Zn 3d": 1, "the rest": 22}, "states_at_the_fermi_level_per_eV_per_atom_of_its_element": {"Ta 5d": 0.43, "Ni 3d": 0.27, "Ru 4d": 0.28, "Zn 3d": 0.01}}, "structure": {"cell": {"a": 4.021, "c": 6.802}, "sites": [["Ta", "2a", 0, 0, 0], ["Ni", "2c", 0, 0.5, 0.25], ["Ru", "2d", 0, 0.5, 0.75], ["Zn", "2b", 0, 0, 0.5]], "relaxed_in": "r²SCAN", "starting_structure": "a calculated one from the Alexandria database"}, "ground_state": {"method": "r²SCAN", "program": "our DFT code", "energy_above_hull_meV_per_atom": 56, "magnetic_order": "none"}, "notes_on_the_results": {"notes": ["Within 1.5 eV of the Fermi level the density of states, per eV and atom and averaged over about 0.1 eV, is highest (1.80) at the lower end of that range. Within 1.5 eV of the Fermi level it is lowest (0.100) at +1.35 eV."]}, "run_times": {"this_property": ["Our DFT code, r²SCAN single point with density of states (4 atoms, 10×10×10 k-mesh, 19×19×19 k-mesh for the density of states): 77 s on 4 vCPUs (Intel Xeon)."]}}